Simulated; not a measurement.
{"material": "amorphous Sm₀.₇Nb₀.₃O₁.₈ on 4H-SiC", "family": "amorphous insulators on GaN and silicon carbide", "design": {"channel": "4H-SiC", "host": "Sm", "guest": "Nb", "share": 0.3, "nitrogen": 0}, "what": "one periodic stack of amorphous Sm₀.₇Nb₀.₃O₁.₈ and 4H-SiC(0001), with two interfaces", "formula": "Nb9Sm21C120H24O66Si120", "method": "Quenched from the melt with the learned potential PET-MAD, and partly relaxed in r²SCAN (our DFT code) with the channel's inner planes held. The barriers use this stack's line-up, HSE06 edges for the channel, and dielectric-dependent PBE0 edges for the vibrating glass. The channel is two mirrored halves, whose backs are capped with hydrogen and face each other across a gap.", "check_against_measurements": {"summary": "Barriers for holes were compared with 18 photoemission values from three groups, mostly of simple oxides on GaN. A change of insulator within one group's values was 0.63 eV off, against 1.03 eV for predicting no change, but among the metal oxides alone it was hardly better than predicting no change. Barriers for electrons failed the same check (1.6 eV off, no better than no change), and oxynitrides, the interface's own dipole and the other properties are unchecked.", "properties": {"barrier for holes": {"bar": "missed, with an error in a change of 0.63 eV, where 0.5 was allowed and predicting no change gives 1.03", "least_change_taken_as_resolved": "0.65 eV"}}, "failed": {"barrier for electrons": "an error in a change of 1.63 eV, against a bar of 0.50 and 1.60 for predicting no change"}}, "known_limit": "Against 12 measured cases on GaN and SiC, ten of this method's conduction edges were within about 0.8 eV, as often high as low. MgO's was about 3 eV too low, and that of an oxide of Al and Ti 1.5 eV too high. So a change in the barrier for electrons between insulators was no better than predicting none. Where our DFT code holds a lanthanide's 4f shell in the core, it uses pslibrary's PAW files with an added f projector. That projector was set by agreement with VASP, so a repeat in VASP isn't wholly independent.", "caveats": ["The learned potential treated Sm as Y. DFT has Sm with its 4f shell in the core, so the edges leave out any 4f levels.", "By our own rule, a cell is partly crystallised if its cations' strongest Bragg peak is over half a perfect crystal's. Glassy ones have 0.15 to 0.4 of it, and some lie between.", "The hybrid's gaps of these glasses can miss those of real films by about 2 eV either way. Silica's is 9.9 eV against a measured 8.9 (Afanas'ev and Stesmans, 2000), and MgO's barriers on GaN are 2.3 eV for holes and 0.1 for electrons, against a measured 1.2 and 2.8 (Supardan and colleagues, 2019)."], "quench_ps": 13.8, "partly_crystallised": false, "strongest_bragg_peak_of_the_cations": 0.322, "barriers_ev": {"electrons": -0.545, "holes": 2.789}, "r2scan_gap_at_one_k_point_ev": 1.465, "largest_force_left_ev_angstrom": 0.069, "structure_from_learned_potential": {"lattice_angstrom": [[9.228, 5.328, 0.0], [-9.228, 5.328, 0.0], [0.0, 0.0, 43.021]], "sites_fractional": [["Si", 0.0028, 0.5022, 0.6375], ["Si", 0.171, 0.833, 0.6366], ["Si", 0.0006, 0.0037, 0.6385], ["Si", 0.171, 0.3354, 0.6382], ["Si", 0.3329, 0.6665, 0.6362], ["Si", 0.3303, 0.1644, 0.6362], ["Si", 0.503, 0.5086, 0.6373], ["Si", 0.6677, 0.8349, 0.6379], ["Si", 0.4999, 0.9993, 0.6376], ["Si", 0.6634, 0.3315, 0.638], ["Si", 0.8321, 0.6701, 0.6374], ["Si", 0.8323, 0.1676, 0.6394], ["C", 0.167, 0.6665, 0.6216], ["C", 0.3343, 0.9999, 0.6219], ["C", 0.1658, 0.1677, 0.6221], ["C", 0.3345, 0.5015, 0.6223], ["C", 0.501, 0.833, 0.623], ["C", 0.4992, 0.3361, 0.6234], ["C", 0.6688, 0.6709, 0.622], ["C", 0.8329, 0.0015, 0.6236], ["C", 0.6669, 0.1676, 0.623], ["C", 0.8327, 0.5009, 0.624], ["C", 0.0019, 0.835, 0.6237], ["C", 0.0012, 0.3339, 0.6239], ["Si", 0.1665, 0.6664, 0.5782], ["Si", 0.3335, 0.9999, 0.5784], ["Si", 0.1661, 0.1668, 0.5787], ["Si", 0.3333, 0.4999, 0.5786], ["Si", 0.5005, 0.8333, 0.5788], ["Si", 0.4999, 0.3339, 0.579], ["Si", 0.667, 0.6676, 0.5784], ["Si", 0.8332, 0.0004, 0.5793], ["Si", 0.6669, 0.1669, 0.5791], ["Si", 0.8331, 0.5, 0.5792], ["Si", 0.0003, 0.8338, 0.5791], ["Si", 0.0, 0.3331, 0.5794], ["C", 0.1667, 0.5, 0.564], ["C", 0.3333, 0.8333, 0.564], ["C", 0.1667, 1.0, 0.564], ["C", 0.3333, 0.3333, 0.564], ["C", 0.5, 0.6667, 0.564], ["C", 0.5, 0.1667, 0.564], ["C", 0.6667, 0.5, 0.564], ["C", 0.8333, 0.8333, 0.564], ["C", 0.6667, 1.0, 0.564], ["C", 0.8333, 0.3333, 0.564], ["C", 0.0, 0.6667, 0.564], ["C", 0.0, 0.1667, 0.564], ["Si", 0.1667, 0.5, 0.5199], ["Si", 0.3333, 0.8333, 0.5199], ["Si", 0.1667, 1.0, 0.5199], ["Si", 0.3333, 0.3333, 0.5199], ["Si", 0.5, 0.6667, 0.5199], ["Si", 0.5, 0.1667, 0.5199], ["Si", 0.6667, 0.5, 0.5199], ["Si", 0.8333, 0.8333, 0.5199], ["Si", 0.6667, 1.0, 0.5199], ["Si", 0.8333, 0.3333, 0.5199], ["Si", 0.0, 0.6667, 0.5199], ["Si", 0.0, 0.1667, 0.5199], ["C", 0.1667, 0.6667, 0.5053], ["C", 0.3333, 0.0, 0.5053], ["C", 0.1667, 0.1667, 0.5053], ["C", 0.3333, 0.5, 0.5053], ["C", 0.5, 0.8333, 0.5053], ["C", 0.5, 0.3333, 0.5053], ["C", 0.6667, 0.6667, 0.5053], ["C", 0.8333, 0.0, 0.5053], ["C", 0.6667, 0.1667, 0.5053], ["C", 0.8333, 0.5, 0.5053], ["C", 0.0, 0.8333, 0.5053], ["C", 0.0, 0.3333, 0.5053], ["Si", 0.1667, 0.6667, 0.4614], ["Si", 0.3333, 0.0, 0.4614], ["Si", 0.1667, 0.1667, 0.4614], ["Si", 0.3333, 0.5, 0.4614], ["Si", 0.5, 0.8333, 0.4614], ["Si", 0.5, 0.3333, 0.4614], ["Si", 0.6667, 0.6667, 0.4614], ["Si", 0.8333, 0.0, 0.4614], ["Si", 0.6667, 0.1667, 0.4614], ["Si", 0.8333, 0.5, 0.4614], ["Si", 0.0, 0.8333, 0.4614], ["Si", 0.0, 0.3333, 0.4614], ["C", 1.0, 0.5, 0.4469], ["C", 0.1667, 0.8333, 0.4469], ["C", 0.0, 0.0, 0.4469], ["C", 0.1667, 0.3333, 0.4469], ["C", 0.3333, 0.6667, 0.4469], ["C", 0.3333, 0.1667, 0.4469], ["C", 0.5, 0.5, 0.4469], ["C", 0.6667, 0.8333, 0.4469], ["C", 0.5, 1.0, 0.4469], ["C", 0.6667, 0.3333, 0.4469], ["C", 0.8333, 0.6667, 0.4469], ["C", 0.8333, 0.1667, 0.4469], ["Si", 1.0, 0.5, 0.4029], ["Si", 0.1667, 0.8333, 0.4029], ["Si", 0.0, 0.0, 0.4029], ["Si", 0.1667, 0.3333, 0.4029], ["Si", 0.3333, 0.6667, 0.4029], ["Si", 0.3333, 0.1667, 0.4029], ["Si", 0.5, 0.5, 0.4029], ["Si", 0.6667, 0.8333, 0.4029], ["Si", 0.5, 1.0, 0.4029], ["Si", 0.6667, 0.3333, 0.4029], ["Si", 0.8333, 0.6667, 0.4029], ["Si", 0.8333, 0.1667, 0.4029], ["C", 0.1667, 0.6667, 0.3882], ["C", 0.3333, 0.0, 0.3882], ["C", 0.1667, 0.1667, 0.3882], ["C", 0.3333, 0.5, 0.3882], ["C", 0.5, 0.8333, 0.3882], ["C", 0.5, 0.3333, 0.3882], ["C", 0.6667, 0.6667, 0.3882], ["C", 0.8333, 0.0, 0.3882], ["C", 0.6667, 0.1667, 0.3882], ["C", 0.8333, 0.5, 0.3882], ["C", 0.0, 0.8333, 0.3882], ["C", 0.0, 0.3333, 0.3882], ["H", 0.1667, 0.6667, 0.3634], ["H", 0.3333, 0.0, 0.3634], ["H", 0.1667, 0.1667, 0.3634], ["H", 0.3333, 0.5, 0.3634], ["H", 0.5, 0.8333, 0.3634], ["H", 0.5, 0.3333, 0.3634], ["H", 0.6667, 0.6667, 0.3634], ["H", 0.8333, 0.0, 0.3634], ["H", 0.6667, 0.1667, 0.3634], ["H", 0.8333, 0.5, 0.3634], ["H", 0.0, 0.8333, 0.3634], ["H", 0.0, 0.3333, 0.3634], ["Si", 0.9979, 0.4986, 0.9985], ["Si", 0.1681, 0.8396, 0.0005], ["Si", 0.9955, 0.995, 0.9974], ["Si", 0.1613, 0.3327, 0.997], ["Si", 0.3331, 0.6677, 0.9981], ["Si", 0.3366, 0.1685, 0.0002], ["Si", 0.4964, 0.4956, 0.9997], ["Si", 0.6659, 0.8291, 0.9984], ["Si", 0.4966, 0.0021, 0.0011], ["Si", 0.664, 0.3325, 0.9998], ["Si", 0.8324, 0.6615, 0.0002], ["Si", 0.8263, 0.1633, 1.0], ["C", 0.1658, 0.6676, 0.013], ["C", 0.332, 0.0024, 0.016], ["C", 0.164, 0.1653, 0.0118], ["C", 0.3296, 0.4987, 0.0131], ["C", 0.5, 0.8326, 0.0134], ["C", 0.4996, 0.3333, 0.0152], ["C", 0.6644, 0.6635, 0.0138], ["C", 0.8313, 0.9972, 0.0133], ["C", 0.6642, 0.1676, 0.0152], ["C", 0.8323, 0.4963, 0.0143], ["C", 0.9974, 0.8324, 0.0143], ["C", 0.9968, 0.3315, 0.0134], ["Si", 0.1666, 0.6667, 0.0578], ["Si", 0.333, 0.0006, 0.0591], ["Si", 0.1658, 0.1664, 0.0574], ["Si", 0.3323, 0.4997, 0.0577], ["Si", 0.5001, 0.8328, 0.0579], ["Si", 0.5001, 0.3333, 0.0588], ["Si", 0.6661, 0.6663, 0.0581], ["Si", 0.8331, 0.9992, 0.0578], ["Si", 0.6665, 0.1673, 0.0587], ["Si", 0.8333, 0.499, 0.0583], ["Si", 0.9995, 0.8336, 0.0583], ["Si", 0.9997, 0.3332, 0.0578], ["C", 0.1667, 0.5, 0.073], ["C", 0.3333, 0.8333, 0.073], ["C", 0.1667, 1.0, 0.073], ["C", 0.3333, 0.3333, 0.073], ["C", 0.5, 0.6667, 0.073], ["C", 0.5, 0.1667, 0.073], ["C", 0.6667, 0.5, 0.073], ["C", 0.8333, 0.8333, 0.073], ["C", 0.6667, 1.0, 0.073], ["C", 0.8333, 0.3333, 0.073], ["C", 0.0, 0.6667, 0.073], ["C", 0.0, 0.1667, 0.073], ["Si", 0.1667, 0.5, 0.1171], ["Si", 0.3333, 0.8333, 0.1171], ["Si", 0.1667, 1.0, 0.1171], ["Si", 0.3333, 0.3333, 0.1171], ["Si", 0.5, 0.6667, 0.1171], ["Si", 0.5, 0.1667, 0.1171], ["Si", 0.6667, 0.5, 0.1171], ["Si", 0.8333, 0.8333, 0.1171], ["Si", 0.6667, 1.0, 0.1171], ["Si", 0.8333, 0.3333, 0.1171], ["Si", 0.0, 0.6667, 0.1171], ["Si", 0.0, 0.1667, 0.1171], ["C", 0.1667, 0.6667, 0.1317], ["C", 0.3333, 0.0, 0.1317], ["C", 0.1667, 0.1667, 0.1317], ["C", 0.3333, 0.5, 0.1317], ["C", 0.5, 0.8333, 0.1317], ["C", 0.5, 0.3333, 0.1317], ["C", 0.6667, 0.6667, 0.1317], ["C", 0.8333, 0.0, 0.1317], ["C", 0.6667, 0.1667, 0.1317], ["C", 0.8333, 0.5, 0.1317], ["C", 0.0, 0.8333, 0.1317], ["C", 0.0, 0.3333, 0.1317], ["Si", 0.1667, 0.6667, 0.1756], ["Si", 0.3333, 0.0, 0.1756], ["Si", 0.1667, 0.1667, 0.1756], ["Si", 0.3333, 0.5, 0.1756], ["Si", 0.5, 0.8333, 0.1756], ["Si", 0.5, 0.3333, 0.1756], ["Si", 0.6667, 0.6667, 0.1756], ["Si", 0.8333, 0.0, 0.1756], ["Si", 0.6667, 0.1667, 0.1756], ["Si", 0.8333, 0.5, 0.1756], ["Si", 0.0, 0.8333, 0.1756], ["Si", 0.0, 0.3333, 0.1756], ["C", 1.0, 0.5, 0.1901], ["C", 0.1667, 0.8333, 0.1901], ["C", 0.0, 0.0, 0.1901], ["C", 0.1667, 0.3333, 0.1901], ["C", 0.3333, 0.6667, 0.1901], ["C", 0.3333, 0.1667, 0.1901], ["C", 0.5, 0.5, 0.1901], ["C", 0.6667, 0.8333, 0.1901], ["C", 0.5, 1.0, 0.1901], ["C", 0.6667, 0.3333, 0.1901], ["C", 0.8333, 0.6667, 0.1901], ["C", 0.8333, 0.1667, 0.1901], ["Si", 1.0, 0.5, 0.2341], ["Si", 0.1667, 0.8333, 0.2341], ["Si", 0.0, 0.0, 0.2341], ["Si", 0.1667, 0.3333, 0.2341], ["Si", 0.3333, 0.6667, 0.2341], ["Si", 0.3333, 0.1667, 0.2341], ["Si", 0.5, 0.5, 0.2341], ["Si", 0.6667, 0.8333, 0.2341], ["Si", 0.5, 1.0, 0.2341], ["Si", 0.6667, 0.3333, 0.2341], ["Si", 0.8333, 0.6667, 0.2341], ["Si", 0.8333, 0.1667, 0.2341], ["C", 0.1667, 0.6667, 0.2488], ["C", 0.3333, 0.0, 0.2488], ["C", 0.1667, 0.1667, 0.2488], ["C", 0.3333, 0.5, 0.2488], ["C", 0.5, 0.8333, 0.2488], ["C", 0.5, 0.3333, 0.2488], ["C", 0.6667, 0.6667, 0.2488], ["C", 0.8333, 0.0, 0.2488], ["C", 0.6667, 0.1667, 0.2488], ["C", 0.8333, 0.5, 0.2488], ["C", 0.0, 0.8333, 0.2488], ["C", 0.0, 0.3333, 0.2488], ["H", 0.1667, 0.6667, 0.2736], ["H", 0.3333, 0.0, 0.2736], ["H", 0.1667, 0.1667, 0.2736], ["H", 0.3333, 0.5, 0.2736], ["H", 0.5, 0.8333, 0.2736], ["H", 0.5, 0.3333, 0.2736], ["H", 0.6667, 0.6667, 0.2736], ["H", 0.8333, 0.0, 0.2736], ["H", 0.6667, 0.1667, 0.2736], ["H", 0.8333, 0.5, 0.2736], ["H", 0.0, 0.8333, 0.2736], ["H", 0.0, 0.3333, 0.2736], ["Sm", 0.8059, 0.9756, 0.8673], ["O", 0.4193, 0.7375, 0.7987], ["O", 0.9651, 0.2273, 0.7677], ["O", 0.3867, 0.8839, 0.9041], ["O", 0.5119, 0.5325, 0.6751], ["Sm", 0.0298, 0.8277, 0.8585], ["Sm", 0.831, 0.5036, 0.7068], ["O", 0.3975, 0.4137, 0.762], ["O", 0.9088, 0.8091, 0.8025], ["O", 0.5022, 0.1864, 0.9032], ["Sm", 0.3372, 0.4958, 0.9282], ["Sm", 0.6228, 0.5255, 0.7784], ["O", 0.1681, 0.5215, 0.9014], ["O", 0.0535, 0.2999, 0.8519], ["O", 0.6717, 0.8248, 0.9592], ["O", 0.0125, 0.5169, 0.676], ["O", 0.9955, 0.5936, 0.8501], ["Sm", 0.013, 0.2487, 0.7115], ["O", 0.0039, 0.0088, 0.6762], ["O", 0.5881, 0.7163, 0.7481], ["O", 0.8083, 0.1559, 0.9622], ["O", 0.1604, 0.1757, 0.8115], ["Sm", 0.6069, 0.9638, 0.9331], ["O", 0.28, 0.8122, 0.8447], ["Sm", 0.1567, 0.6908, 0.9318], ["O", 0.8163, 0.6708, 0.676], ["Sm", 0.3243, 0.5678, 0.7638], ["O", 0.8099, 0.3134, 0.8162], ["O", 0.3883, 0.0654, 0.8102], ["O", 0.5007, 0.9954, 0.6749], ["Sm", 0.946, 0.3065, 0.9272], ["O", 0.3537, 0.1769, 0.9615], ["Sm", 0.3936, 0.3385, 0.7056], ["O", 0.1663, 0.9391, 0.7607], ["Nb", 0.5887, 0.6106, 0.8642], ["O", 0.9899, 0.9789, 0.9582], ["O", 0.8663, 0.8085, 0.733], ["O", 0.1353, 0.4917, 0.7307], ["O", 0.8327, 0.5572, 0.764], ["O", 0.7906, 0.0945, 0.9031], ["Sm", 0.6511, 0.8534, 0.7903], ["O", 0.3048, 0.2758, 0.9118], ["O", 0.0427, 0.7, 0.7237], ["O", 0.6727, 0.8246, 0.677], ["O", 0.6484, 0.3354, 0.9609], ["Nb", 0.5098, 0.3201, 0.9305], ["O", 0.5811, 0.7694, 0.8821], ["Sm", 0.1506, 0.9841, 0.7066], ["O", 0.591, 0.0317, 0.7768], ["O", 0.1837, 0.8269, 0.6749], ["O", 0.3323, 0.6673, 0.9592], ["O", 0.5799, 0.5069, 0.905], ["Sm", 0.8213, 0.7714, 0.9287], ["Nb", 0.8188, 0.4272, 0.8546], ["Sm", 0.1773, 0.0285, 0.9287], ["O", 0.8323, 0.0426, 0.8178], ["O", 0.5886, 0.0823, 0.848], ["O", 0.8047, 0.7513, 0.8729], ["O", 0.3172, 0.6638, 0.6745], ["Sm", 0.6066, 0.1444, 0.7104], ["Nb", 0.1935, 0.6737, 0.7052], ["O", 0.2574, 0.0359, 0.8696], ["O", 0.8333, 0.6501, 0.9627], ["O", 0.6137, 0.6603, 0.8199], ["O", 0.8316, 0.1692, 0.6774], ["Nb", 0.691, 0.7082, 0.7085], ["O", 0.8251, 0.3746, 0.8938], ["Nb", 0.0135, 0.2214, 0.8093], ["Nb", 0.3988, 0.9809, 0.8682], ["O", 0.4269, 0.1626, 0.7308], ["Sm", 0.2066, 0.5589, 0.8495], ["O", 0.6336, 0.5164, 0.7236], ["O", 0.4916, 0.0111, 0.9641], ["O", 0.1517, 0.3391, 0.9583], ["O", 0.5703, 0.3046, 0.787], ["Nb", 0.5973, 0.1631, 0.8058], ["Sm", 0.3126, 0.8572, 0.7857], ["O", 0.1792, 0.8617, 0.9628], ["O", 0.0241, 0.0307, 0.8801], ["Sm", 0.3109, 0.1798, 0.7719], ["O", 0.658, 0.3272, 0.6765], ["O", 0.1857, 0.3397, 0.6761], ["O", 0.0459, 0.7986, 0.9077], ["O", 0.671, 0.4653, 0.8478], ["O", 0.3745, 0.4868, 0.861], ["O", 0.1756, 0.1845, 0.7296], ["O", 0.0901, 0.6838, 0.7869], ["Sm", 0.2217, 0.2321, 0.8645], ["Sm", 0.9582, 0.4421, 0.7707], ["O", 0.3268, 0.7701, 0.7374], ["O", 0.9996, 0.4989, 0.9598], ["O", 0.4859, 0.4774, 0.9616], ["O", 0.1416, 0.4498, 0.8011], ["O", 0.8198, 0.3167, 0.7307], ["Nb", 0.9802, 0.7648, 0.7682], ["O", 0.3202, 0.1543, 0.6739]]}, "structure_after_r2scan": {"lattice_angstrom": [[9.228, 5.328, 0.0], [-9.228, 5.328, 0.0], [0.0, 0.0, 43.021]], "sites_fractional": [["Si", 0.0023, 0.5013, 0.6374], ["Si", 0.1694, 0.8323, 0.6357], ["Si", 0.9995, 0.0063, 0.6383], ["Si", 0.173, 0.3361, 0.6371], ["Si", 0.3327, 0.6671, 0.6355], ["Si", 0.3269, 0.1596, 0.6347], ["Si", 0.5036, 0.5122, 0.6361], ["Si", 0.6671, 0.8355, 0.6369], ["Si", 0.4978, 0.9976, 0.6367], ["Si", 0.6591, 0.3286, 0.6383], ["Si", 0.8316, 0.6704, 0.637], ["Si", 0.8296, 0.1664, 0.6386], ["C", 0.1657, 0.6657, 0.6214], ["C", 0.3331, 0.9976, 0.6209], ["C", 0.1649, 0.1674, 0.6214], ["C", 0.3346, 0.503, 0.6216], ["C", 0.5002, 0.8326, 0.6223], ["C", 0.4965, 0.3356, 0.6237], ["C", 0.6696, 0.6718, 0.6212], ["C", 0.8321, 0.002, 0.623], ["C", 0.6647, 0.1671, 0.6228], ["C", 0.831, 0.4993, 0.6246], ["C", 0.0013, 0.8365, 0.6239], ["C", 0.0009, 0.3334, 0.624], ["Si", 0.1664, 0.6663, 0.578], ["Si", 0.3332, 0.9992, 0.5778], ["Si", 0.1657, 0.1666, 0.5782], ["Si", 0.3334, 0.5003, 0.5781], ["Si", 0.5003, 0.8331, 0.5784], ["Si", 0.4994, 0.3339, 0.5789], ["Si", 0.6672, 0.6678, 0.578], ["Si", 0.8331, 0.0004, 0.5789], ["Si", 0.6665, 0.1668, 0.5789], ["Si", 0.8327, 0.4994, 0.5793], ["Si", 0.0002, 0.8343, 0.579], ["Si", 0.0, 0.333, 0.5792], ["C", 0.1667, 0.5, 0.564], ["C", 0.3333, 0.8333, 0.564], ["C", 0.1667, 1.0, 0.564], ["C", 0.3333, 0.3333, 0.564], ["C", 0.5, 0.6667, 0.564], ["C", 0.5, 0.1667, 0.564], ["C", 0.6667, 0.5, 0.564], ["C", 0.8333, 0.8333, 0.564], ["C", 0.6667, 1.0, 0.564], ["C", 0.8333, 0.3333, 0.564], ["C", 0.0, 0.6667, 0.564], ["C", 0.0, 0.1667, 0.564], ["Si", 0.1667, 0.5, 0.5199], ["Si", 0.3333, 0.8333, 0.5199], ["Si", 0.1667, 1.0, 0.5199], ["Si", 0.3333, 0.3333, 0.5199], ["Si", 0.5, 0.6667, 0.5199], ["Si", 0.5, 0.1667, 0.5199], ["Si", 0.6667, 0.5, 0.5199], ["Si", 0.8333, 0.8333, 0.5199], ["Si", 0.6667, 1.0, 0.5199], ["Si", 0.8333, 0.3333, 0.5199], ["Si", 0.0, 0.6667, 0.5199], ["Si", 0.0, 0.1667, 0.5199], ["C", 0.1667, 0.6667, 0.5053], ["C", 0.3333, 0.0, 0.5053], ["C", 0.1667, 0.1667, 0.5053], ["C", 0.3333, 0.5, 0.5053], ["C", 0.5, 0.8333, 0.5053], ["C", 0.5, 0.3333, 0.5053], ["C", 0.6667, 0.6667, 0.5053], ["C", 0.8333, 0.0, 0.5053], ["C", 0.6667, 0.1667, 0.5053], ["C", 0.8333, 0.5, 0.5053], ["C", 0.0, 0.8333, 0.5053], ["C", 0.0, 0.3333, 0.5053], ["Si", 0.1667, 0.6667, 0.4614], ["Si", 0.3333, 0.0, 0.4614], ["Si", 0.1667, 0.1667, 0.4614], ["Si", 0.3333, 0.5, 0.4614], ["Si", 0.5, 0.8333, 0.4614], ["Si", 0.5, 0.3333, 0.4614], ["Si", 0.6667, 0.6667, 0.4614], ["Si", 0.8333, 0.0, 0.4614], ["Si", 0.6667, 0.1667, 0.4614], ["Si", 0.8333, 0.5, 0.4614], ["Si", 0.0, 0.8333, 0.4614], ["Si", 0.0, 0.3333, 0.4614], ["C", 1.0, 0.5, 0.4469], ["C", 0.1667, 0.8333, 0.4469], ["C", 0.0, 0.0, 0.4469], ["C", 0.1667, 0.3333, 0.4469], ["C", 0.3333, 0.6667, 0.4469], ["C", 0.3333, 0.1667, 0.4469], ["C", 0.5, 0.5, 0.4469], ["C", 0.6667, 0.8333, 0.4469], ["C", 0.5, 1.0, 0.4469], ["C", 0.6667, 0.3333, 0.4469], ["C", 0.8333, 0.6667, 0.4469], ["C", 0.8333, 0.1667, 0.4469], ["Si", 1.0, 0.5, 0.4029], ["Si", 0.1667, 0.8333, 0.4029], ["Si", 0.0, 0.0, 0.4029], ["Si", 0.1667, 0.3333, 0.4029], ["Si", 0.3333, 0.6667, 0.4029], ["Si", 0.3333, 0.1667, 0.4029], ["Si", 0.5, 0.5, 0.4029], ["Si", 0.6667, 0.8333, 0.4029], ["Si", 0.5, 1.0, 0.4029], ["Si", 0.6667, 0.3333, 0.4029], ["Si", 0.8333, 0.6667, 0.4029], ["Si", 0.8333, 0.1667, 0.4029], ["C", 0.1667, 0.6667, 0.3882], ["C", 0.3333, 0.0, 0.3882], ["C", 0.1667, 0.1667, 0.3882], ["C", 0.3333, 0.5, 0.3882], ["C", 0.5, 0.8333, 0.3882], ["C", 0.5, 0.3333, 0.3882], ["C", 0.6667, 0.6667, 0.3882], ["C", 0.8333, 0.0, 0.3882], ["C", 0.6667, 0.1667, 0.3882], ["C", 0.8333, 0.5, 0.3882], ["C", 0.0, 0.8333, 0.3882], ["C", 0.0, 0.3333, 0.3882], ["H", 0.1667, 0.6667, 0.3634], ["H", 0.3333, 0.0, 0.3634], ["H", 0.1667, 0.1667, 0.3634], ["H", 0.3333, 0.5, 0.3634], ["H", 0.5, 0.8333, 0.3634], ["H", 0.5, 0.3333, 0.3634], ["H", 0.6667, 0.6667, 0.3634], ["H", 0.8333, 0.0, 0.3634], ["H", 0.6667, 0.1667, 0.3634], ["H", 0.8333, 0.5, 0.3634], ["H", 0.0, 0.8333, 0.3634], ["H", 0.0, 0.3333, 0.3634], ["Si", 0.9981, 0.4957, 0.9994], ["Si", 0.169, 0.8395, 0.0013], ["Si", 0.9969, 0.9955, 0.9987], ["Si", 0.1656, 0.3327, 0.9974], ["Si", 0.3361, 0.6685, 0.9988], ["Si", 0.3393, 0.1683, 0.0013], ["Si", 0.5013, 0.4959, 0.0001], ["Si", 0.668, 0.829, 0.0003], ["Si", 0.4972, 0.0016, 0.0017], ["Si", 0.6664, 0.3316, 0.001], ["Si", 0.8355, 0.6616, 0.0008], ["Si", 0.8281, 0.1621, 0.0007], ["C", 0.1669, 0.6668, 0.0131], ["C", 0.3331, 0.0016, 0.0166], ["C", 0.1667, 0.1654, 0.0124], ["C", 0.3334, 0.4992, 0.0131], ["C", 0.5016, 0.8331, 0.0142], ["C", 0.502, 0.3332, 0.0158], ["C", 0.6674, 0.6631, 0.0145], ["C", 0.8332, 0.9975, 0.0144], ["C", 0.6658, 0.1665, 0.0157], ["C", 0.834, 0.4959, 0.015], ["C", 0.999, 0.8324, 0.0149], ["C", 0.9994, 0.3302, 0.0138], ["Si", 0.1666, 0.6665, 0.0579], ["Si", 0.3332, 0.0005, 0.0594], ["Si", 0.1662, 0.1663, 0.0576], ["Si", 0.333, 0.4997, 0.0578], ["Si", 0.5002, 0.833, 0.0583], ["Si", 0.5004, 0.3333, 0.0591], ["Si", 0.6666, 0.6659, 0.0584], ["Si", 0.8335, 0.9994, 0.0583], ["Si", 0.6666, 0.167, 0.0589], ["Si", 0.8334, 0.4988, 0.0587], ["Si", 0.9996, 0.8335, 0.0585], ["Si", 0.0, 0.3328, 0.058], ["C", 0.1667, 0.5, 0.073], ["C", 0.3333, 0.8333, 0.073], ["C", 0.1667, 1.0, 0.073], ["C", 0.3333, 0.3333, 0.073], ["C", 0.5, 0.6667, 0.073], ["C", 0.5, 0.1667, 0.073], ["C", 0.6667, 0.5, 0.073], ["C", 0.8333, 0.8333, 0.073], ["C", 0.6667, 1.0, 0.073], ["C", 0.8333, 0.3333, 0.073], ["C", 0.0, 0.6667, 0.073], ["C", 0.0, 0.1667, 0.073], ["Si", 0.1667, 0.5, 0.1171], ["Si", 0.3333, 0.8333, 0.1171], ["Si", 0.1667, 1.0, 0.1171], ["Si", 0.3333, 0.3333, 0.1171], ["Si", 0.5, 0.6667, 0.1171], ["Si", 0.5, 0.1667, 0.1171], ["Si", 0.6667, 0.5, 0.1171], ["Si", 0.8333, 0.8333, 0.1171], ["Si", 0.6667, 1.0, 0.1171], ["Si", 0.8333, 0.3333, 0.1171], ["Si", 0.0, 0.6667, 0.1171], ["Si", 0.0, 0.1667, 0.1171], ["C", 0.1667, 0.6667, 0.1317], ["C", 0.3333, 0.0, 0.1317], ["C", 0.1667, 0.1667, 0.1317], ["C", 0.3333, 0.5, 0.1317], ["C", 0.5, 0.8333, 0.1317], ["C", 0.5, 0.3333, 0.1317], ["C", 0.6667, 0.6667, 0.1317], ["C", 0.8333, 0.0, 0.1317], ["C", 0.6667, 0.1667, 0.1317], ["C", 0.8333, 0.5, 0.1317], ["C", 0.0, 0.8333, 0.1317], ["C", 0.0, 0.3333, 0.1317], ["Si", 0.1667, 0.6667, 0.1756], ["Si", 0.3333, 0.0, 0.1756], ["Si", 0.1667, 0.1667, 0.1756], ["Si", 0.3333, 0.5, 0.1756], ["Si", 0.5, 0.8333, 0.1756], ["Si", 0.5, 0.3333, 0.1756], ["Si", 0.6667, 0.6667, 0.1756], ["Si", 0.8333, 0.0, 0.1756], ["Si", 0.6667, 0.1667, 0.1756], ["Si", 0.8333, 0.5, 0.1756], ["Si", 0.0, 0.8333, 0.1756], ["Si", 0.0, 0.3333, 0.1756], ["C", 1.0, 0.5, 0.1901], ["C", 0.1667, 0.8333, 0.1901], ["C", 0.0, 0.0, 0.1901], ["C", 0.1667, 0.3333, 0.1901], ["C", 0.3333, 0.6667, 0.1901], ["C", 0.3333, 0.1667, 0.1901], ["C", 0.5, 0.5, 0.1901], ["C", 0.6667, 0.8333, 0.1901], ["C", 0.5, 1.0, 0.1901], ["C", 0.6667, 0.3333, 0.1901], ["C", 0.8333, 0.6667, 0.1901], ["C", 0.8333, 0.1667, 0.1901], ["Si", 1.0, 0.5, 0.2341], ["Si", 0.1667, 0.8333, 0.2341], ["Si", 0.0, 0.0, 0.2341], ["Si", 0.1667, 0.3333, 0.2341], ["Si", 0.3333, 0.6667, 0.2341], ["Si", 0.3333, 0.1667, 0.2341], ["Si", 0.5, 0.5, 0.2341], ["Si", 0.6667, 0.8333, 0.2341], ["Si", 0.5, 1.0, 0.2341], ["Si", 0.6667, 0.3333, 0.2341], ["Si", 0.8333, 0.6667, 0.2341], ["Si", 0.8333, 0.1667, 0.2341], ["C", 0.1667, 0.6667, 0.2488], ["C", 0.3333, 0.0, 0.2488], ["C", 0.1667, 0.1667, 0.2488], ["C", 0.3333, 0.5, 0.2488], ["C", 0.5, 0.8333, 0.2488], ["C", 0.5, 0.3333, 0.2488], ["C", 0.6667, 0.6667, 0.2488], ["C", 0.8333, 0.0, 0.2488], ["C", 0.6667, 0.1667, 0.2488], ["C", 0.8333, 0.5, 0.2488], ["C", 0.0, 0.8333, 0.2488], ["C", 0.0, 0.3333, 0.2488], ["H", 0.1667, 0.6667, 0.2736], ["H", 0.3333, 0.0, 0.2736], ["H", 0.1667, 0.1667, 0.2736], ["H", 0.3333, 0.5, 0.2736], ["H", 0.5, 0.8333, 0.2736], ["H", 0.5, 0.3333, 0.2736], ["H", 0.6667, 0.6667, 0.2736], ["H", 0.8333, 0.0, 0.2736], ["H", 0.6667, 0.1667, 0.2736], ["H", 0.8333, 0.5, 0.2736], ["H", 0.0, 0.8333, 0.2736], ["H", 0.0, 0.3333, 0.2736], ["Sm", 0.8073, 0.9734, 0.8663], ["O", 0.4146, 0.73, 0.7981], ["O", 0.9761, 0.2257, 0.7668], ["O", 0.39, 0.8714, 0.9018], ["O", 0.5169, 0.5438, 0.6739], ["Sm", 0.0504, 0.8343, 0.8578], ["Sm", 0.824, 0.4984, 0.7065], ["O", 0.4202, 0.429, 0.7786], ["O", 0.8488, 0.7841, 0.793], ["O", 0.5089, 0.1727, 0.9044], ["Sm", 0.3601, 0.5107, 0.9273], ["Sm", 0.6476, 0.5315, 0.7913], ["O", 0.1709, 0.5162, 0.9012], ["O", 0.0602, 0.3003, 0.8514], ["O", 0.6722, 0.8209, 0.9618], ["O", 0.0148, 0.5145, 0.676], ["O", 0.9997, 0.589, 0.8515], ["Sm", 0.0155, 0.2515, 0.7096], ["O", 0.0034, 0.0222, 0.6762], ["O", 0.5801, 0.7292, 0.7427], ["O", 0.8099, 0.1506, 0.9631], ["O", 0.1546, 0.1592, 0.8124], ["Sm", 0.6048, 0.9561, 0.9338], ["O", 0.2789, 0.8196, 0.8444], ["Sm", 0.1511, 0.6833, 0.9327], ["O", 0.8172, 0.6724, 0.6753], ["Sm", 0.3357, 0.5645, 0.7611], ["O", 0.8183, 0.3127, 0.8194], ["O", 0.4078, 0.0754, 0.8128], ["O", 0.4918, 0.9872, 0.6738], ["Sm", 0.9585, 0.2997, 0.9272], ["O", 0.3616, 0.1807, 0.9629], ["Sm", 0.409, 0.3308, 0.7007], ["O", 0.1521, 0.9441, 0.763], ["Nb", 0.6045, 0.6132, 0.8686], ["O", 0.9893, 0.9825, 0.9598], ["O", 0.8652, 0.8128, 0.7296], ["O", 0.1362, 0.5, 0.7299], ["O", 0.831, 0.5544, 0.7613], ["O", 0.7934, 0.0922, 0.9032], ["Sm", 0.6631, 0.8551, 0.7879], ["O", 0.3245, 0.281, 0.9128], ["O", 0.0455, 0.7096, 0.7242], ["O", 0.6717, 0.8294, 0.6758], ["O", 0.6553, 0.3318, 0.962], ["Nb", 0.5193, 0.3132, 0.9315], ["O", 0.6, 0.7551, 0.8955], ["Sm", 0.1445, 0.9792, 0.7068], ["O", 0.5954, 0.029, 0.7746], ["O", 0.1788, 0.8222, 0.6742], ["O", 0.3403, 0.6734, 0.9601], ["O", 0.6023, 0.4955, 0.9057], ["Sm", 0.8199, 0.7752, 0.9295], ["Nb", 0.8225, 0.4282, 0.8557], ["Sm", 0.1807, 0.0326, 0.9295], ["O", 0.8362, 0.0522, 0.8165], ["O", 0.5977, 0.0655, 0.8482], ["O", 0.8168, 0.75, 0.8723], ["O", 0.3193, 0.6645, 0.674], ["Sm", 0.6071, 0.1198, 0.7122], ["Nb", 0.1959, 0.6777, 0.7035], ["O", 0.2699, 0.0434, 0.8708], ["O", 0.8428, 0.6503, 0.9634], ["O", 0.6157, 0.6911, 0.8282], ["O", 0.8223, 0.1659, 0.6765], ["Nb", 0.6827, 0.7064, 0.7068], ["O", 0.8249, 0.3761, 0.8947], ["Nb", 0.022, 0.2228, 0.8087], ["Nb", 0.4103, 0.9862, 0.8686], ["O", 0.4251, 0.1475, 0.7309], ["Sm", 0.2225, 0.5689, 0.8483], ["O", 0.6254, 0.5192, 0.7241], ["O", 0.487, 0.0098, 0.9648], ["O", 0.1629, 0.3394, 0.9589], ["O", 0.6003, 0.3008, 0.7853], ["Nb", 0.6119, 0.1564, 0.8057], ["Sm", 0.3105, 0.8594, 0.7854], ["O", 0.1784, 0.8627, 0.9638], ["O", 0.0306, 0.0364, 0.8827], ["Sm", 0.3275, 0.191, 0.7728], ["O", 0.6414, 0.3185, 0.6771], ["O", 0.1969, 0.343, 0.6748], ["O", 0.0535, 0.8005, 0.9069], ["O", 0.6748, 0.4721, 0.8446], ["O", 0.3902, 0.4964, 0.8657], ["O", 0.2026, 0.2117, 0.7306], ["O", 0.0758, 0.6928, 0.7899], ["Sm", 0.2333, 0.2391, 0.8646], ["Sm", 0.9603, 0.4416, 0.7709], ["O", 0.328, 0.7811, 0.7352], ["O", 0.9969, 0.4892, 0.961], ["O", 0.5009, 0.4797, 0.962], ["O", 0.1462, 0.4476, 0.8008], ["O", 0.8254, 0.3094, 0.7303], ["Nb", 0.971, 0.7638, 0.7646], ["O", 0.3118, 0.1358, 0.6721]]}, "definitions": "The barrier for holes is the channel's valence edge less the insulator's, and that for electrons is the insulator's conduction edge less the channel's. By our own rule, the glass's valence edge passes over one filled level for every 20 anions, which in oxides usually puts it 0.2 to 0.7 eV under the highest, and with nitrogen can put it further. Its conduction edge passes over up to as many empty levels that are spread over fewer than ten atoms.", "run_times": ["r²SCAN and HSE06 on the channel's crystal in our DFT code (8 atoms): 8 s on 16 vCPUs (Intel Xeon).", "melt, quench and vibrations of the glass with PET-MAD, 6 runs (95 atoms): 2,011 to 2,158 s each on 4 vCPUs (AMD EPYC).", "r²SCAN relaxation of the glass in our DFT code, 6 runs (95 atoms): 299 to 763 s each on 16 vCPUs (Intel Xeon).", "levels of the glass in our DFT code, once with HSE06 and twice with dielectric-dependent PBE0, 6 runs (95 atoms): 316 to 429 s each on 16 vCPUs (Intel Xeon).", "melt and quench of the insulator on the channel with PET-MAD, 10 runs (264 atoms): 1,079 to 1,753 s each on 16 vCPUs (AMD EPYC, Intel Xeon).", "r²SCAN relaxation of the stack in our DFT code, 10 runs (360 atoms): 222 to 527 s each on 16 vCPUs (Intel Xeon)."]}